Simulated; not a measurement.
{"material": "amorphous Sn₇₁Ga₁₅In₁₄ oxide", "nominal_atomic_percent": {"Ga": 5.25, "In": 4.9, "O": 64.97, "Sn": 24.87}, "how_its_cells_were_made": "The learned potential PET-MAD-S 1.6 cooled 6 melts of about 100 atoms (starting temperature 3100 to 3900 K) at 69 to 240 K/ps, with its pressure corrected to DFT's, to 45% of their starting temperature, and then to 300 K in a few ps. VASP, in r²SCAN+rVV10 without spin, then relaxed each glass's atoms and volume at 0 K. Springs kept the hot anions from pairing. So fast a quench leaves more disorder than a real glass has, and the composition may really crystallise or unmix.", "cells": 6, "density": {"method": "The volume that VASP's r²SCAN+rVV10 gave after the learned potential's quench.", "known_error": "It was 4% from the measured density (root mean square) in 45 oxide glasses and dense films.", "g_per_cm3": 6.47}, "thermal_conductivity": {"method": "Calculated by the harmonic theory of Allen and Feldman, in r²SCAN+rVV10 without spin, by our plane-wave PAW DFT code. That relaxed each cell's atoms again at its volume, to 0.003 eV/Å, and found its force constants by perturbation theory, at 500 eV and Γ. They were interpolated to 4×4×4 wavevectors, with the long-ranged forces of the Born charges. A mode's diffusivity sums its couplings to the others by the heat flux, and we gave that sum's delta function a Gaussian's standard deviation of 1.1 meV, which is four spacings of the lower half of the modes. The modes have Bose–Einstein statistics, and the structure is frozen at every temperature. Anharmonicity, the long free paths of sound waves, any electrons' heat and a film's interfaces are left out.", "known_error": "It usually reads low, and it failed its check on films. For about 55 bulk oxide glasses at room temperature, it gave a median 0.8 of the measured value, and 0.65 to 1.1 for eight in ten. About a quarter of those were measured as diffusivities, which we multiplied by our own heat capacities. For 19 oxide and nitride films the median was 0.8 too, but that range was 0.5 to 1.6, and it predicted the changes between one laboratory's films no better than assuming none. In–Zn and In–Ga–Zn oxides read 0.45 to 0.75, and no oxide of Hf or Zr could be checked. Other temperatures are nearly unchecked, and the cold values can be much lower still, as Si₃N₄'s was at 100 K.", "numerical_tests": "In tests on three to fourteen oxide cells each, other k-points, a higher cutoff or HSE06 moved the value at 300 K by under 2%. Twice the atoms moved Al₂O₃'s by 2%, and SiO₂'s by −1 ± 8%. VASP's force constants, with our own sum, agreed within 3% in two cells.", "cautions": ["Some of these results are doubtful; see the notes after them."], "at_300_k_w_per_m_k": 0.805, "its_standard_error_over_the_cells": 0.009, "by_cell_at_300_k_w_per_m_k": {"1": 0.782, "2": 0.778, "3": 0.819, "4": 0.836, "5": 0.808, "6": 0.809}, "thermal_diffusivity_at_300_k_mm2_per_s": 0.326, "by_temperature_w_per_m_k": {"100 K": 0.427, "150 K": 0.575, "200 K": 0.679, "250 K": 0.753, "300 K": 0.805, "400 K": 0.87, "500 K": 0.906, "600 K": 0.927}, "notes_on_the_results": {"cautions": ["In cell 3, some interpolated modes away from Γ are imaginary, and are left out."]}}, "minimum_thermal_conductivity": {"method": "Cahill and Pohl's formula, for comparison, with the speeds of sound from Voigt's averages of VASP's r²SCAN+rVV10 elastic constants. For those a learned potential proposed how the ions follow a strain.", "known_error": "For about 75 oxides and nitrides, the value at 300 K was a median 1.0 times the measured one, and 0.7 to 1.6 for eight in ten. Such cells' Young's moduli average about a fifth under the measured ones, so the speeds are probably a tenth low.", "longitudinal_and_transverse_speeds_km_per_s": [5.31, 2.74], "at_300_k_w_per_m_k": 0.98, "at_high_temperature_w_per_m_k": 1.1}, "thermodynamics": {"method": "Our harmonic sums over the same r²SCAN+rVV10 modes of our DFT code, at constant volume.", "known_error": "They weren't checked against measurements. They leave out anharmonicity, expansion, the glass transition and the configurational entropy.", "heat_capacity_j_per_g_k": {"100 K": 0.158, "150 K": 0.238, "200 K": 0.3, "250 K": 0.348, "300 K": 0.382, "400 K": 0.426, "500 K": 0.452, "600 K": 0.467}, "vibrational_entropy_at_300_k_j_per_k_and_mole_of_atoms": 19.7, "zero_point_energy_mev_per_atom": 68.3}, "vibrations": {"method": "Our sums over the same harmonic r²SCAN+rVV10 modes and Allen–Feldman diffusivities of our DFT code, with the cells pooled. A participation ratio is 1 where all atoms share a mode's energy equally.", "known_error": "They weren't checked against measurements. In four cells of various glasses, VASP's wavenumbers agreed within about 5 cm⁻¹ (root mean square). So small a cell describes the lowest band poorly, and overstates a localised mode's participation ratio.", "columns": ["per cent of the modes", "their mean diffusivity in mm²/s", "per cent of the conductivity at 300 K", "their mean participation ratio at Γ", "per cent of the infrared intensity at Γ, by the Born charges of every cell"], "by_wavenumber_per_cm": {"0 to 50": [1.3, 0.992, 5.3, 0.14, 0.2], "50 to 100": [7.0, 0.526, 14.9, 0.26, 0.7], "100 to 150": [10.1, 0.438, 17.4, 0.31, 1.8], "150 to 200": [9.4, 0.397, 14.3, 0.37, 3.7], "200 to 250": [9.6, 0.321, 11.4, 0.4, 6.3], "250 to 300": [8.3, 0.248, 7.3, 0.38, 8.6], "300 to 350": [6.8, 0.208, 4.7, 0.33, 9.7], "350 to 400": [5.4, 0.207, 3.5, 0.25, 9.4], "400 to 450": [5.9, 0.233, 4.0, 0.26, 9.1], "450 to 500": [6.4, 0.264, 4.5, 0.27, 13.3], "500 to 550": [6.3, 0.266, 4.1, 0.27, 11.7], "550 to 600": [5.4, 0.255, 3.1, 0.26, 8.4], "600 to 650": [5.2, 0.238, 2.5, 0.23, 6.8], "650 to 700": [4.9, 0.196, 1.8, 0.2, 4.4], "700 to 750": [4.6, 0.141, 1.1, 0.14, 3.4], "750 to 800": [2.6, 0.074, 0.3, 0.08, 1.4], "800 to 850": [0.8, 0.017, 0.0, 0.03, 0.7], "850 to 900": [0.1, 0.002, 0.0, 0.02, 0.0], "900 to 950": [0.1, 0.013, 0.0, 0.01, 0.2]}}, "dielectric_response": {"method": "Perturbation theory in r²SCAN+rVV10 by our DFT code, on a shifted 2×2×2 mesh, with the ions' part from the harmonic modes at Γ. One soft mode can dominate that part in a cell, so these are medians over every cell.", "known_error": "These weren't themselves checked against measurements. In 356 oxide cells both constants were a median 2% above those of a method in VASP, whose static constant erred by about 25% against measured oxides. That one was 1.6 to 1.8 times too high for five of nine films with much La or Zr, and only 0.4 to 0.6 of the four highest measured constants, those of Nb₂O₅, SrTa₂O₆, LaLuO₃ and a bismuth borate.", "electronic_dielectric_constant": 4.25, "static_dielectric_constant": 15.1, "mean_born_charges_e": {"Ga": 3.08, "In": 3.39, "O": -2.08, "Sn": 4.1}}, "notes_on_the_results": {"remarks": ["1 of the 6 melts showed Bragg peaks at first, and ended amorphous only when cooled again, faster."]}, "run_times": ["r²SCAN+rVV10 relaxation, perturbation theory with a field and Allen–Feldman sums in our DFT code, 6 runs (97 to 100 atoms): 597 to 684 s each on 16 vCPUs (AMD EPYC)."]}